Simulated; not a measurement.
{"property": "binding energies and charge levels of a defect pair", "host": "bulk hexagonal BN", "formula": "BN", "space_group": "P6_3/mmc", "defect": "N on a site of B next to a vacancy of B", "symbol": "N_B–v_B", "method": "The defects' values and the gaps are calculated by DFT, and not measured. The main ones are the hybrid HSE06's, with PBE0's and r²SCAN's beside them where those were obtained. The program is the DFT code (and for some runs version 0.2.0), a plane-wave PAW code, at 420 eV, with one mean-value k-point in each supercell. In every functional the cell is held at the measured lattice, and the host's sites and the distances between them are r²SCAN's. At each charge r²SCAN relaxed many starts in the small cell (sites, bonds made or broken, spins and random moves), and the best of those in the main cell. HSE06 then relaxed the best few at the charges that might be stable, with further starts where a carrier might settle on one atom. PBE0, whose gap is wider, relaxed HSE06's lowest states again. Charged cells have Kumagai and Oba's correction (Phys. Rev. B 89, 195205), by our own code, with the static permittivity. Band edges are the perfect crystal's in the same functional, a hybrid's from a coarse mesh plus r²SCAN's change to a fine one, and they aren't shifted to the measured gap. As a check of the size, r²SCAN's lowest structures were relaxed again in the large cell. There is no spin–orbit coupling, dispersion term or vibrational energy. Each run's spin is collinear and fixed. Open shells with no net spin were tried only on dangling bonds in a covalent crystal, or where some moments had turned over by themselves. Holes on separate anions were mostly tried only with parallel spins, so their net spin is undecided.", "known_error": "Against 60 measured levels of pairs, most of them in Si and none a deep one in an oxide, this method's HSE06 missed by 0.09 eV on average and by at most 0.42, so close levels or spins may be in the wrong order, and 14 of the 60 came out metastable or at or beyond a band's edge. Against 18 measured binding energies HSE06 missed by 0.21 eV on average and by at most 0.74, nearly always binding too strongly. Other functionals' values weren't checked against measurements. Levels in wide-gap oxides and nitrides are probably less sure, since they move with the share of exact exchange. The large cell moved about 95% of r²SCAN's levels and bindings by 0.09 eV or less, though it tends to move a layered host's further. Searching 61 defects again, with three times the random moves, found a lower state in HSE06 for 5 of them, by 0.2 to 0.5 eV, and at 7 of 183 stable charges.", "definitions": "The two parts are nearest neighbours of their kinds of site, and an interstitial lies beside its partner or on an atom beside it. A binding energy is the separate parts' energy less the pair's, so it's positive where they attract. At a fixed charge the parts share it in the cheapest way that their counted states allow, which may leave a hole (h⁺) or an electron (e⁻) to the crystal. At a given Fermi level each has its own stable charge, and electrons come and go at that level. A neutral defect is the lowest of its neutral state and its charged ones with their carriers given to the crystal, at the band's edge or self-trapped. Each charge has the lowest sites, shape and spin that were found for it, so a level may join states on unlike sites. Levels are thermodynamic. Stable charges, structures and unlabelled values are HSE06's. A level at or just beyond an edge is of a localised state, and may lie inside the real gap, above all where HSE06's is too narrow. Another functional's values are for the same charges, from its own valence band, and may lie outside its own gap. They're left out where no such state was obtained in it, or its lowest isn't counted. A state isn't counted if a carrier has over 30% of its weight spread on the far half of the atoms, so shallow, hydrogen-like levels are missing, and such a donor or acceptor shows as charged across the gap. Nor is one in which the host breaks down at an extreme charge, by joining its anions with more holes than the parts bring or by further atoms leaving their sites, though most that have a milder charge's shape do count, as do most pairs with v_O at +2. Such states weren't searched in full. A state's energy is its cell's less the perfect cell's, with its electrons exchanged at the valence band's top and no reservoir for its atoms. Its nearest atoms are in Å from its middle. An atom's moment is the spin in its share of the cell, which can be a neighbour's dangling bond's. A small v is a vacancy.", "notes_with_values_in_HSE06_unless_they_name_another_method": ["Some of these results are doubtful; see the notes after them."], "band_gap_eV": {"HSE06": 5.55, "PBE0": 6.3, "r2SCAN": 4.79}, "binding_energies": {"at_fixed_charge": [{"reaction": "N_B(+2) + v_B(0) + h⁺ → N_B–v_B(+3)", "binding_eV": {"HSE06": 3.98}}, {"reaction": "N_B(+2) + v_B(0) → N_B–v_B(+2)", "binding_eV": {"HSE06": 3.87, "PBE0": 3.87, "r2SCAN": 3.53, "r2SCAN_in_the_large_cell": 3.45}}, {"reaction": "N_B(+1) + v_B(0) → N_B–v_B(+1)", "binding_eV": {"HSE06": 2.94, "PBE0": 2.93, "r2SCAN": 2.65, "r2SCAN_in_the_large_cell": 2.61}}, {"reaction": "N_B(+1) + v_B(-1) → N_B–v_B(0)", "binding_eV": {"HSE06": 2.68, "PBE0": 2.68, "r2SCAN": 2.64, "r2SCAN_in_the_large_cell": 2.67}}, {"reaction": "N_B(0) + v_B(-1) → N_B–v_B(-1)", "binding_eV": {"HSE06": 1.33, "PBE0": 1.33, "r2SCAN": 1.22, "r2SCAN_in_the_large_cell": 1.26}}, {"reaction": "N_B(0) + v_B(-2) → N_B–v_B(-2)", "binding_eV": {"HSE06": 1.29, "PBE0": 1.29, "r2SCAN": 1.08, "r2SCAN_in_the_large_cell": 1.03}}, {"reaction": "N_B(0) + v_B(-3) → N_B–v_B(-3)", "binding_eV": {"HSE06": 1.13, "PBE0": 1.13, "r2SCAN": 1.24, "r2SCAN_in_the_large_cell": 1.12}}], "by_fermi_level_in_HSE06": [{"fermi_level": "the valence band's top", "reaction": "N_B(+2) + v_B(0) → N_B–v_B(+3) + e⁻", "binding_eV": {"HSE06": 3.98}}, {"fermi_level": "mid-gap", "reaction": "N_B(0) + v_B(-1) → N_B–v_B(0) + e⁻", "binding_eV": {"HSE06": 1.89}}, {"fermi_level": "the conduction band's bottom", "reaction": "N_B(-1) + v_B(-3) → N_B–v_B(-3) + e⁻", "doubt": "Undecided, since in HSE06 it would move by -0.3 eV with the rearranged states that aren't counted.", "binding_eV": {"HSE06": 0.8}}], "between_neutral_defects_in_HSE06": {"binding_eV": {"HSE06": 3.06}, "with_their_carriers_in_the_crystal": []}}, "stable_charges_in_HSE06": [3, 2, 1, 0, -1, -2, -3], "charge_transition_levels": [{"transition": "(+3/+2)", "above_valence_band_eV": {"HSE06": 0.11}, "below_conduction_band_in_HSE06_eV": 5.44}, {"transition": "(+2/+1)", "above_valence_band_eV": {"HSE06": 1.16, "PBE0": 1.52, "r2SCAN": 0.77, "r2SCAN_in_the_large_cell": 0.58}, "below_conduction_band_in_HSE06_eV": 4.39}, {"transition": "(+1/0)", "above_valence_band_eV": {"HSE06": 1.85, "PBE0": 2.24, "r2SCAN": 1.08, "r2SCAN_in_the_large_cell": 1.03}, "below_conduction_band_in_HSE06_eV": 3.7}, {"transition": "(0/-1)", "above_valence_band_eV": {"HSE06": 3.33, "PBE0": 3.7, "r2SCAN": 2.86, "r2SCAN_in_the_large_cell": 2.78}, "below_conduction_band_in_HSE06_eV": 2.22}, {"transition": "(-1/-2)", "above_valence_band_eV": {"HSE06": 3.92, "PBE0": 4.29, "r2SCAN": 3.55, "r2SCAN_in_the_large_cell": 3.62}, "below_conduction_band_in_HSE06_eV": 1.63}, {"transition": "(-2/-3)", "above_valence_band_eV": {"HSE06": 4.84, "PBE0": 5.22, "r2SCAN": 4.16, "r2SCAN_in_the_large_cell": 4.13}, "below_conduction_band_in_HSE06_eV": 0.71}], "parts_alone": {"N_B": {"stable_charges_in_HSE06": [2, 1, 0, -1], "charge_transition_levels": [{"transition": "(+2/+1)", "above_valence_band_eV": {"HSE06": 0.23, "PBE0": 0.58, "r2SCAN": -0.11, "r2SCAN_in_the_large_cell": -0.26}, "below_conduction_band_in_HSE06_eV": 5.32}, {"transition": "(+1/0)", "above_valence_band_eV": {"HSE06": 1.98, "PBE0": 2.35, "r2SCAN": 1.45, "r2SCAN_in_the_large_cell": 1.38}, "below_conduction_band_in_HSE06_eV": 3.57}, {"transition": "(0/-1)", "above_valence_band_eV": {"HSE06": 5.22, "PBE0": 5.6, "r2SCAN": 4.44, "r2SCAN_in_the_large_cell": 4.45}, "below_conduction_band_in_HSE06_eV": 0.33}]}, "v_B": {"stable_charges_in_HSE06": [0, -1, -2, -3], "charge_transition_levels": [{"transition": "(0/-1)", "above_valence_band_eV": {"HSE06": 1.6, "PBE0": 1.99, "r2SCAN": 1.06, "r2SCAN_in_the_large_cell": 1.1}, "below_conduction_band_in_HSE06_eV": 3.95}, {"transition": "(-1/-2)", "above_valence_band_eV": {"HSE06": 3.88, "PBE0": 4.26, "r2SCAN": 3.41, "r2SCAN_in_the_large_cell": 3.39}, "below_conduction_band_in_HSE06_eV": 1.67}, {"transition": "(-2/-3)", "above_valence_band_eV": {"HSE06": 4.68, "PBE0": 5.05, "r2SCAN": 4.32, "r2SCAN_in_the_large_cell": 4.21}, "below_conduction_band_in_HSE06_eV": 0.87}]}}, "states": [{"method": "HSE06", "charge": 3, "stable_for_fermi_levels_eV": [0.0, 0.11], "net_spin_μB": 0, "structure": "One N lies on a 3-fold site of B, with 2 N at 1.29 to 1.31 Å. One N lies on a 3-fold site of B, with 2 N at 1.29 to 1.31 Å. A 3-fold site of N is empty, 1.55 Å from the N and 1.57 Å from the N. Those two atoms are 2.78 Å apart.", "energy_eV": {"HSE06": -60.555}, "of_which_Kumagai_Oba_correction_eV": 2.573, "nearest_atoms": ["N -0.49 -1.31 0.00", "N 0.90 1.08 0.00", "N -1.59 -1.99 0.00", "N 0.94 2.38 0.00", "N 2.01 0.39 0.00", "N 0.67 -1.92 0.00", "B -1.90 1.09 0.00"]}, {"method": "HSE06", "charge": 2, "stable_for_fermi_levels_eV": [0.11, 1.16], "net_spin_μB": 1, "structure": "One N lies on a 3-fold site of B, with 2 N at 1.35 to 1.38 Å. One N lies on a 3-fold site of B, with 2 N at 1.30 Å. A 3-fold site of N is empty, 1.44 Å from the N and 1.58 Å from the N. Those two atoms are 2.71 Å apart. Its largest moments, in μB, are 0.54 on N and 0.10 on N.", "energy_eV": {"HSE06": -60.447}, "of_which_Kumagai_Oba_correction_eV": 1.097, "nearest_atoms": ["N -0.51 -1.25 0.00", "N 0.92 1.06 0.00", "N 0.95 2.36 0.00", "N 2.02 0.36 0.00", "N -1.63 -2.01 0.00", "N 0.70 -1.91 0.00", "B -1.83 0.99 0.00"], "next_state_found": {"method": "HSE06", "higher_by_eV": {"HSE06": 0.15}, "net_spin_μB": 1, "structure": "One B lies between the sites, with 3 N at 1.43 to 1.64 Å. One N lies on a 3-fold site of B, with 2 N at 1.36 to 1.37 Å. One N lies on a 3-fold site of B, with 2 N at 1.31 Å. A 3-fold site of B is empty, 1.01 Å from the B, 2.46 Å from the N and 2.57 Å from the N. A 3-fold site of N is empty, 2.00 Å from the B, 1.45 Å from the N and 1.57 Å from the N. The two empty sites are 1.45 Å apart. Its largest moments, in μB, are 0.53 on N and 0.10 on N."}}, {"method": "HSE06", "charge": 1, "stable_for_fermi_levels_eV": [1.16, 1.85], "net_spin_μB": 2, "structure": "One N lies on a 3-fold site of B, with 2 N at 1.36 to 1.39 Å. One N lies on a 3-fold site of B, with 2 N at 1.36 to 1.39 Å. A 3-fold site of N is empty, 1.44 Å from the N and 1.49 Å from the N. Those two atoms are 2.66 Å apart. Its largest moments, in μB, are 0.61 on N, 0.61 on N, 0.10 on N, 0.10 on N, 0.10 on N and 0.10 on N.", "energy_eV": {"HSE06": -59.288}, "of_which_Kumagai_Oba_correction_eV": 0.227, "nearest_atoms": ["N -0.49 -1.24 0.00", "N 0.85 1.05 0.00", "N 0.95 2.40 0.00", "N -1.61 -2.02 0.00", "N 2.04 0.34 0.00", "N 0.73 -1.91 0.00", "B -1.71 0.97 0.00"], "next_state_found": {"method": "HSE06", "higher_by_eV": {"HSE06": 0.41}, "net_spin_μB": 0, "structure": "One N lies on a 3-fold site of B, with 2 N at 1.36 to 1.37 Å. One N lies on a 3-fold site of B, with 2 N at 1.35 to 1.36 Å. A 3-fold site of N is empty, 1.48 Å from the N and 1.45 Å from the N. Those two atoms are 2.62 Å apart."}}, {"method": "HSE06", "charge": 0, "stable_for_fermi_levels_eV": [1.85, 3.33], "net_spin_μB": 1, "structure": "One N lies on a 3-fold site of B, with 3 N at 1.23 to 1.39 Å. A 3-fold site of B is empty, 2.53 Å from the N. Its largest moments, in μB, are 0.50 on N and 0.38 on N.", "energy_eV": {"HSE06": -57.433}, "of_which_Kumagai_Oba_correction_eV": 0, "nearest_atoms": ["N 0.67 -1.08 0.00", "N 0.67 0.15 0.00", "N -0.54 -1.75 0.00", "N 1.84 -1.83 0.00", "N -1.94 0.44 0.00", "N -0.72 2.59 0.00"], "next_state_found": {"method": "HSE06", "higher_by_eV": {"HSE06": 0.64}, "net_spin_μB": 1, "structure": "One N lies on a 3-fold site of B, with 3 N at 1.23 to 1.39 Å. A 3-fold site of B is empty, 2.52 Å from the N. Of the host's other atoms, these have drawn together: B–N from 3.33 to 1.70 Å. Its largest moments, in μB, are 0.75 on N and 0.10 on N."}}, {"method": "HSE06", "charge": -1, "stable_for_fermi_levels_eV": [3.33, 3.92], "net_spin_μB": 0, "structure": "One N lies between the sites, with 3 B at 1.42 to 1.62 Å. One N lies on a 3-fold site of B, with 3 N at 1.23 to 1.40 Å. A 3-fold site of N is empty, 1.00 Å from the N and 3.82 Å from the N. A 3-fold site of B is empty, 1.96 Å from the N and 2.51 Å from the N. The two empty sites are 1.45 Å apart. Those two atoms are 4.16 Å apart.", "energy_eV": {"HSE06": -54.102}, "of_which_Kumagai_Oba_correction_eV": 0.425, "nearest_atoms": ["N -1.09 -1.01 0.71", "N 1.58 2.05 -0.20", "N 0.52 1.43 -0.11", "N 2.78 1.36 -0.26", "N 1.63 3.45 -0.25", "B -2.13 -0.22 0.16", "B -0.93 -2.33 0.15", "N 1.60 -0.91 -0.43", "B -0.88 -0.89 2.31"], "next_state_found": {"method": "HSE06", "higher_by_eV": {"HSE06": 0.02}, "net_spin_μB": 2, "structure": "One N lies on a 3-fold site of B, with 3 N at 1.28 to 1.42 Å. A 3-fold site of B is empty, 2.54 Å from the N. Its largest moments, in μB, are 0.47 on N, 0.42 on N, 0.38 on N and 0.27 on N."}}, {"method": "HSE06", "charge": -2, "stable_for_fermi_levels_eV": [3.92, 4.84], "net_spin_μB": 1, "structure": "One N lies on a 3-fold site of B, with 3 N at 1.29 to 1.43 Å. A 3-fold site of B is empty, 2.50 Å from the N. Of the host's other atoms, these have drawn together: B–N from 3.33 to 1.63 Å and B–N from 3.33 to 1.64 Å. Its largest moments, in μB, are 0.38 on N and 0.28 on N.", "energy_eV": {"HSE06": -50.18}, "of_which_Kumagai_Oba_correction_eV": 1.394, "nearest_atoms": ["N -1.25 -0.02 -0.05", "N -0.14 -0.65 0.13", "N -2.51 -0.68 0.00", "N -1.24 1.41 -0.07", "N 1.27 1.65 -0.82", "N 2.68 -0.78 0.93", "B 1.26 1.47 -2.45", "B 2.52 -0.70 2.55"], "next_state_found": {"method": "HSE06", "higher_by_eV": {"HSE06": 0.04}, "net_spin_μB": 1, "structure": "One N lies between the sites, with 3 B at 1.43 to 1.61 Å. One N lies on a 3-fold site of B, with 3 N at 1.29 to 1.42 Å. A 3-fold site of B is empty, 1.98 Å from the N and 2.49 Å from the N. A 3-fold site of N is empty, 1.02 Å from the N and 3.80 Å from the N. The two empty sites are 1.45 Å apart. Those two atoms are 4.18 Å apart. Its largest moments, in μB, are 0.38 on N and 0.26 on N."}}, {"method": "HSE06", "charge": -3, "stable_for_fermi_levels_eV": [4.84, 5.55], "net_spin_μB": 0, "structure": "One N lies between the sites, with 3 B at 1.42 to 1.61 Å. One N lies between the sites, with 3 B at 1.43 to 1.61 Å. One N lies 0.63 Å from a 3-fold site of B, with 2 N at 1.23 to 1.42 Å. A 3-fold site of N is empty, 1.19 Å from the N, 2.79 Å from the N and 1.73 Å from the N. A 3-fold site of B is empty, 3.31 Å from the N, 2.14 Å from the N and 2.69 Å from the N. A 3-fold site of N is empty, 2.79 Å from the N, 1.19 Å from the N and 3.14 Å from the N.", "energy_eV": {"HSE06": -45.339}, "of_which_Kumagai_Oba_correction_eV": 3.154, "nearest_atoms": ["N -1.25 0.76 -0.86", "N 1.29 0.76 -0.85", "N -1.35 -1.24 0.87", "N -0.27 -1.84 0.91", "N -2.49 -1.84 0.30", "B -2.42 1.19 -0.19", "N 2.52 -1.75 0.23", "B 2.48 1.19 -0.20", "B 0.03 1.31 -0.45", "B 1.28 0.42 -2.42", "B -1.24 0.43 -2.44"], "next_state_found": {"method": "HSE06", "higher_by_eV": {"HSE06": 0.18}, "net_spin_μB": 0, "structure": "One N lies between the sites, with 3 B at 1.42 to 1.63 Å. One N lies between the sites, with 3 B at 1.42 to 1.63 Å. One N lies 0.52 Å from a 3-fold site of B, with 2 N at 1.24 to 1.41 Å. A 3-fold site of B is empty, 3.30 Å from the N, 2.12 Å from the N and 2.58 Å from the N. A 3-fold site of N is empty, 1.18 Å from the N, 2.78 Å from the N and 1.68 Å from the N. A 3-fold site of N is empty, 2.78 Å from the N, 1.16 Å from the N and 3.03 Å from the N. Of the host's other atoms, these have drawn together: N–B from 3.33 to 1.68 Å."}}], "search": {"charges_tried": [-5, -4, -3, -2, -1, 0, 1, 2, 3], "r2SCAN_relaxations_in_the_small_cell": 504, "r2SCAN_relaxations_in_the_main_cell": 47, "HSE06_relaxations": 28}, "host_crystal": {"lattice": "measured (Wyckoff, Crystal Structures, volume 1, 1963), with the atoms relaxed in r²SCAN", "primitive_cell_Å": ["2.5040 0.0000 0.0000", "-1.2520 2.1685 0.0000", "0.0000 0.0000 6.6610"], "atoms_Å": ["B 0.0000 1.4457 1.6652", "B 1.2520 0.7228 4.9958", "N 0.0000 1.4457 4.9958", "N 1.2520 0.7228 1.6652"], "static_permittivity_in_r2SCAN_xx_yy_zz": [6.2, 6.2, 3.1], "supercells": {"small": {"atoms": 96, "nearest_image_Å": 10}, "main": {"atoms": 168, "nearest_image_Å": 12.8, "matrix": [[-2, 3, -1], [-2, 3, 1], [5, 3, -1]], "k_point": [0.23, 0.27, 0.25]}, "large": {"atoms": 344, "nearest_image_Å": 15.9}}}, "notes_on_the_results": {"notes_with_values_in_HSE06_unless_they_name_another_method": ["N_B–v_B(+3) is metastable: in r²SCAN the same atoms are 2.95 eV lower as another defect, which isn't counted and wasn't itself searched. There: One N lies on a 3-fold site of B, with 2 N at 1.30 to 1.33 Å. One N lies on a 3-fold site of B, with 2 N at 1.30 to 1.33 Å. A 3-fold site of N is empty, 1.55 Å from the N and 1.54 Å from the N. Those two atoms are 2.73 Å apart.", "N_B–v_B(+3) wasn't searched in full, and its shape wasn't carried to further charges.", "N_B–v_B(+3) has a charge correction of 2.6 eV, so its energy is less sure.", "N_B–v_B(+3) fits a point charge poorly, so its correction may be off by 0.2 eV, by a rough estimate.", "N_B–v_B(+2) moves, in r²SCAN, by +0.28 eV in the large cell, so its energy isn't converged with the size.", "N_B–v_B(-1) has another spin within 0.1 eV, so its spin is undecided.", "N_B–v_B(-3) has more of the host's atoms off their sites than at -1, so its further carriers may be held by the rearranged host as much as by the defect.", "N_B–v_B(-3) has a charge correction of 3.2 eV, so its energy is less sure.", "N_B(+2) moves, in r²SCAN, by +0.20 eV in the large cell, so its energy isn't converged with the size.", "N_B(-2) has a state in which atoms of the host have left their sites to take the further electrons, which isn't counted. It would lie under the more positive charges for a Fermi level above 5.09 eV.", "N_B(-1) has a state in which atoms of the host have left their sites to take the further electrons, which isn't counted. It would lie under the more positive charges for a Fermi level above 4.90 eV. The state that is given lies 0.33 eV above it.", "v_B(-3) has a charge correction of 3.1 eV, so its energy is less sure.", "In r²SCAN, at some Fermi levels, the atoms of v_B are lower as another defect of charge +1, which isn't counted. There: One N lies 0.32 Å from a 3-fold site of B, with 2 N at 1.31 Å. A 3-fold site of N is empty, 1.64 Å from the N. Of the host's other atoms, these have drawn together: B–B from 2.50 to 2.00 Å."]}, "run_times": ["search of many r²SCAN relaxations, four at a time, in the small cell, 14 runs (95 to 96 atoms): 621 to 1,992 s each on 16 vCPUs (AMD EPYC).", "r²SCAN relaxation, in the main cell, 48 runs: 35 to 239 s each on 8 vCPUs (AMD EPYC, Intel Xeon).", "HSE06 band edges, in the primitive cell (4 atoms): 6 s on 32 vCPUs (AMD EPYC).", "r²SCAN band edges, in the primitive cell, 2 runs (4 atoms): 7 s each on 32 vCPUs (AMD EPYC).", "HSE06 relaxation, in the main cell, 29 runs: 5 to 15 s each on one H100.", "r²SCAN relaxation, in the large cell, 7 runs: 4 to 8 s each on one H100.", "PBE0 relaxation, in the main cell, 7 runs: 4 to 8 s each on one H100.", "PBE0 band edges, in the primitive cell (4 atoms): 7 s on 32 vCPUs (AMD EPYC)."]}